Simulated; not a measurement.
{"formula": "Sr7Mn4O13", "space_group": "P2_1/c", "property": "band gap", "method": {"name": "HSE06, without phonons or spin–orbit coupling", "program": "dft", "known_error": "In our tests on 44 magnetic insulators of 3d metals, HSE06 missed the measured gap, mostly an edge of absorption, by 0.7 eV on average, and was usually too wide."}, "notes": ["Excitations within a partly filled d shell can absorb light far below this gap.", "Coordinates of k are in the reciprocal axes of the conventional cell.", "The remaining notes are on the crystal's structure and ground state.", "r²SCAN+U can choose the wrong magnetic order, or give one to a crystal that really has none."], "structure": {"cell": {"a": 6.864, "b": 9.801, "c": 10.085, "beta": 94.28}, "sites": [["Sr", "2a", 0, 0, 0], ["Sr", "4e", 0.1634, 0.1407, 0.3017], ["Sr", "4e", 0.336, 0.011, 0.6616], ["Sr", "4e", 0.4938, 0.1782, 0.0372], ["Mn", "4e", 0.0747, 0.6649, 0.9236], ["Mn", "4e", 0.2688, 0.6768, 0.7203], ["O", "2c", 0, 0, 0.5], ["O", "4e", 0.0046, 0.6064, 0.7275], ["O", "4e", 0.1608, 0.2461, 0.544], ["O", "4e", 0.1727, 0.6733, 0.3331], ["O", "4e", 0.3386, 0.5904, 0.9157], ["O", "4e", 0.3453, 0.5281, 0.6222], ["O", "4e", 0.4974, 0.2284, 0.2993]], "relaxed_in": "r²SCAN+U (U = 1.7 eV on Mn)", "starting_structure": "a calculated one from the Materials Project"}, "values": {"band_gap_eV": 3.65, "gap_type": "direct", "valence_top_at": "zone-boundary point k = (0.5, 0.5, 0)", "conduction_bottom_at": "zone-boundary point k = (0.5, 0.5, 0)", "least_direct_gap_eV": 3.65, "sizes_of_the_largest_moments_within_atomic_spheres_μB": {"Mn": 3.11}}, "ground_state": {"method": "r²SCAN+U", "program": "dft", "energy_above_hull_meV_per_atom": 25, "band_gap_eV": 2.45, "magnetic_order": "antiferromagnetic"}, "notes_on_the_results": {"notes": ["The conduction bands are as low at Γ, to within 0.01 eV."]}, "run_times": {"this_property": ["HSE06 single point with band energies (48 atoms, 12 k-points, bands at 6 k-points, spin-polarised): 2.5 min on 32 vCPUs (AMD EPYC)."]}}